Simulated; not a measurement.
{"formula": "NbRh5In4", "space_group": "P4/mmm", "property": "plasma frequency and Fermi velocity", "method": {"name": "r²SCAN", "program": "The DFT code and BoltzTraP2 26.3.1", "known_error": "In our tests on 28 metals, its plasma frequencies missed the measured ones by 13% in the median and were mostly too high, most of all in the magnets Fe and FeSn, at 1.7 and 2.6 times the measured."}, "notes": ["BoltzTraP2 interpolated the bands from 330 irreducible k-points. The sums over the Fermi surface are at 300 K, without spin–orbit coupling. The plasma frequency is Drude's, unscreened. All electrons are taken to have one mean free path λ, which isn't calculated. Correlations that make electrons heavier are left out."], "values": {"plasma_frequency_eV": 4.51, "rms_fermi_velocity_1e5_m_per_s": 4.9, "resistivity_times_mean_free_path_1e-16_ohm_m2": 13.9, "lowest_plasma_frequency_eV": 4.24, "highest_plasma_frequency_eV": 4.99, "resistivity_times_mean_free_path_along_best_axis_1e-16_ohm_m2": 13.0, "resistivity_times_mean_free_path_along_worst_axis_1e-16_ohm_m2": 14.4}, "structure": {"cell": {"a": 3.062, "c": 17.421}, "sites": [["Nb", "1a", 0, 0, 0], ["Rh", "1d", 0.5, 0.5, 0.5], ["Rh", "2h", 0.5, 0.5, 0.0983], ["Rh", "2h", 0.5, 0.5, 0.3017], ["In", "2g", 0, 0, 0.2021], ["In", "2g", 0, 0, 0.401]], "relaxed_in": "r²SCAN", "starting_structure": "a calculated one from the Alexandria database"}, "ground_state": {"method": "r²SCAN", "program": "dft", "energy_above_hull_meV_per_atom": 39, "magnetic_order": "none"}, "notes_on_the_results": {"notes": ["The plasma frequency is 4.24 eV in the ab plane and 4.99 along c, with a root mean square of 4.51. On their own k-mesh, these sums have 0.53 states per eV and atom at the Fermi level.", "The resistivity times λ is 14.4 × 10⁻¹⁶ Ω m² in the ab plane and 13.0 along c, with a harmonic mean of 13.9."]}, "run_times": {"this_property": ["r²SCAN single point with band energies (10 atoms, 324 k-points, bands at 63 k-points): 19 s on 4 vCPUs (AMD EPYC).", "r²SCAN single point with band energies, 4 runs (10 atoms, 324 k-points): from 11 s (bands at 144 k-points) to 17 s (bands at 320 k-points) on 16 vCPUs (AMD EPYC), summing to 56 s.", "BoltzTraP2, band interpolation and Boltzmann transport, 3 runs (10 atoms): from 7 s (10 bands, 63 irreducible k-points) to 8 s (12 bands, 144 irreducible k-points) on 4 vCPUs (AMD EPYC), summing to 22 s.", "Together these used 18 vCPU-minutes."]}}